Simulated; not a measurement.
{"formula": "Sr3AlAs3", "space_group": "Cmce", "property": "point defect", "of": {"defect": "Al on As's site", "site": ["As", "8f", 0, 0.2096, 0.3976]}, "method": {"name": "HSE06 supercell at one k-point, with the atoms held where r²SCAN+rVV10 left them after a search in PBEsol, and corrected for its size", "program": "VASP 6.6.1, with our DFT code for the band gap and the permittivities, and pydefect 0.10.1 for the correction"}, "notes": ["Charges from +4 to −2 were calculated, in a supercell of 56 atoms whose images lie 10.1 Å apart. There, at one mean-value k-point, away from Γ, VASP relaxed 27 defect structures with PBEsol, and then, with r²SCAN+rVV10, the best at each charge that the defect held. A relaxation stops, often at its first step in the second functional, once it is predicted to gain under 4 meV more in the first or 8 meV in the second, and that gain is counted. One that runs out of steps may have up to 50 meV left. The size correction (after Kumagai and Oba) uses a static permittivity of 14.7 to 16.5 by axis. Of two sites it is on the one that is lowest at a charge of −2, by 0.46 eV in PBEsol. Its other charges were started only there, and on another site its levels may differ.", "VASP then ran HSE06 on six of the defect's structures and on the perfect cell, with the atoms held. Those are the states that were stable in r²SCAN or might become so, and the hybrid hasn't tested any other charge. The valence-band top is the perfect cell's highest level, moved by r²SCAN's step from its k-point to the true top, and the gap of 1.6 eV is HSE06's by our DFT code.", "The remaining notes are on the crystal's structure and ground state.", "The gap in r²SCAN+rVV10 is typically 20 to 30% too narrow, by our tests."], "caution": "Some of these results are doubtful; see the notes after them.", "structure": {"cell": {"a": 19.129, "b": 6.564, "c": 12.688}, "sites": [["Sr", "8f", 0, 0.174, 0.1512], ["Sr", "16g", 0.1769, 0.1877, 0.8687], ["Al", "8d", 0.4153, 0, 0], ["As", "8f", 0, 0.2096, 0.3976], ["As", "16g", 0.1586, 0.2042, 0.6201]], "relaxed_in": "r²SCAN+rVV10", "starting_structure": "a measured one from the Crystallography Open Database"}, "values": {"host_band_gap_eV": 1.58, "stable_charges": null, "transition_levels": [{"charges": "+3/+1", "above_valence_band_eV": null, "below_conduction_band_eV": null}, {"charges": "+1/0", "above_valence_band_eV": null, "below_conduction_band_eV": null}, {"charges": "0/-2", "above_valence_band_eV": null, "below_conduction_band_eV": null}]}, "ground_state": {"method": "r²SCAN+rVV10", "program": "our DFT code", "energy_above_hull_meV_per_atom": 0, "magnetic_order": "none"}, "notes_on_the_results": {"notes": ["The study in r²SCAN has these doubts. The closed shell at a charge of +2 came out unstable beside a stable open one, from whose structure it wasn't started. So a lower form or spin of it may have been missed, and its energy and levels aren't settled. That charge may be the lowest in mid-gap, so the energy there isn't settled. A separate search, for the crystal's doping limits, found this defect lower, with a formation energy at the valence-band top of 2.86 eV at a charge of −1, though perhaps on another site. So a stable charge or a level may be missing or wrong here. Whether a charge more positive than −1 is stable isn't known, since that turns on an energy that this method can't give. The hybrid ran only on its structures, so a level beside a charge of +2 isn't settled here either.", "As the Fermi level rises through the gap, the defect's charge seems to go from +3 to +1, then 0, then −2. (+3/+1) isn't settled, and came out 0.38 eV above the valence-band top and 1.21 eV below the conduction-band bottom. It takes more than one electron at once, but there the charge +2 lies 0.08 eV higher, so near that a negative U isn't shown. (+1/0) isn't settled, and came out 0.59 eV above the valence-band top and 1.00 eV below the conduction-band bottom. (0/−2) isn't settled: at a charge of −1, not every starting structure settled in the search for a distortion that traps its hole. Whatever that state's energy, the charges 0 and −2 cross 1.38 eV above the valence-band top and 0.20 eV below the conduction-band bottom. The charge of 0 may not be stable at all, since the state at a charge of −1 may lie lower.", "Counting from the valence-band top, the study from r²SCAN+rVV10's energies, in the same gap, has (+3/+1) at 0.31 eV; (+1/0) at 0.53 eV; (0/−2) unsettled at 1.38 eV. Not all of that study's levels are settled.", "At a charge of −2, it has 2 Al at 2.52 Å and 5 Sr at 3.12 to 3.36 Å, where As had 2 Al at 2.49 Å and 5 Sr at 3.11 to 3.47 Å. At a charge of 0, with two unpaired electrons, it has 2 Al at 2.61 Å and 6 Sr at 3.19 to 3.67 Å, where As had 2 Al at 2.49 Å and 6 Sr at 3.11 to 3.57 Å. At a charge of +1, with one unpaired electron and 57% of the atoms' spin on one Al and two As, it has 2 Al at 2.63 Å and 5 Sr at 3.20 to 3.47 Å, where As had 2 Al at 2.49 Å and 5 Sr at 3.11 to 3.47 Å. At a charge of +3, with one unpaired electron and 34% of the atoms' spin on one Al, it has 2 As at 2.50 to 2.53 Å, 1 Al at 2.61 Å and 2 Sr at 3.06 to 3.15 Å, where As had 2 Al at 2.49 Å and 5 Sr at 3.11 to 3.47 Å (of which 3 Sr are now 3.71 to 5.15 Å away and 1 Al is now 4.52 Å away), and lies 2.2 Å off the site, and one Sr atom has moved 0.9 Å away from the defect's site.", "Not every starting structure settled in the search for a distortion that traps a hole at a charge of −2, so a lower state at a charge of −1 may have been missed.", "Each charge's spin was chosen at a k-point that splits degenerate levels, and in PBEsol unless another came close there, so a higher one may be the true one. At a charge of +3 it has moved so far that it is really an interstitial beside a vacancy. Only the nearest neighbours are listed, so longer bonds may be left out.", "In r²SCAN another spin lay about as low at a charge of +1 and 0. The hybrid wasn't run with that spin, so such a charge may be more stable than it seems here.", "The remaining notes are on the crystal's structure and ground state.", "Learned potentials relaxed some other structures of this formula and put them higher, and DFT didn't calculate them, so one may still be lower."], "on_the_method": {"known_error": "This sort of defect wasn't checked systematically, but donors' levels deeper than 0.1 eV were 0.3 eV from measured ones on average, and anion vacancies' 0.5 eV."}}, "run_times": {"this_property": ["Our DFT code, r²SCAN single point (28 atoms, 12 k-points): 18 s on 4 vCPUs (AMD EPYC).", "Our DFT code, r²SCAN single point (28 atoms, 48 k-points): 16 s on 16 vCPUs (AMD EPYC).", "Our DFT code, r²SCAN single point with band energies (28 atoms, 12 k-points, bands at 31 k-points): 17 s on 16 vCPUs (AMD EPYC).", "Our DFT code, r²SCAN single point with band energies (28 atoms, 12 k-points, bands at 4 k-points): 22 s on 4 vCPUs (AMD EPYC).", "Our DFT code, HSE06 single point (28 atoms, 12 k-points): 2.5 min on 32 vCPUs (AMD EPYC).", "Our DFT code, r²SCAN single point with band energies (28 atoms, 45 k-points, bands at 4 k-points): 46 s on 4 vCPUs (Intel Xeon 6975P-C).", "Our DFT code, r²SCAN DFPT Γ-point phonons, permittivity and Born charges with their ground state (28 atoms, 45 k-points, further k-points of its own for the field's response): 18 min on 16 vCPUs (AMD EPYC).", "pydefect, finite-size charge corrections, 42 runs: 2 to 5 s each on 4 vCPUs, summing to 1.8 min.", "Its runs, timed or not, include those on the perfect crystal, and the semilocal search for the defect's structures."]}}